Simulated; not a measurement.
{"formula": "Na4CeIn3S8", "space_group": "R-3m", "property": "relaxed structure and formation energy", "method": {"name": "r²SCAN", "program": "dft", "known_error": "On compounds other than oxides and halides in our tests, it missed measured formation enthalpies by 0.06 eV per atom and volumes by 1.6% on average. Its competing phases and elements may have used any of our builds. Put on one zero, their energies agreed within 0.13 meV per atom in nine of ten, but about one magnetic run in fifty ended in another state."}, "notes": ["A learned potential took the relaxation's first steps, and DFT finished it. No distortion of lower symmetry was looked for, except any that an order of spins or orbitals brings, so the crystal may be unstable against one.", "The hull is built from a list of measured and predicted phases of these elements, in the same method. Most of those were relaxed by a learned potential and then loosely by DFT, which in a few left the potential's cell as it was.", "The states at the Fermi level are averaged over about 0.1 eV.", "A label such as Na1 counts that element's sites, in the structure's order.", "The formation energy is relative to bcc Na, fcc Ce, tetragonal In and orthorhombic S₈.", "Our list of phases has no other structure of this formula, so none was compared.", "r²SCAN leaves the 4f electron of trivalent Ce at the Fermi level, which can make an insulator a metal. A partly filled 4f shell has several states in r²SCAN, and a calculation can end in one that is up to 0.1 eV per atom above the lowest.", "r²SCAN can give a metal moments that are too large, or that the real one lacks, and can choose the wrong order.", "The moment on Ce is the spin alone, without the orbital moment, which opposes the spin and is usually larger."], "caution": "Some of these results are doubtful; see the notes after them.", "values": {"formation_energy_eV_per_atom": -1.32, "energy_above_hull_meV_per_atom": 34, "cohesive_energy_eV_per_atom": 3.76, "band_gap_eV": 0.0, "states_at_fermi_level_per_eV_per_atom": 0.14, "unenhanced_sommerfeld_coefficient_mJ_per_K2_per_mol_of_atoms": 0.33, "density_g_per_cm3": 3.93, "volume_Å3_per_atom": 21.98, "magnetic_order": "ferromagnetic", "kind_of_order_is_decided_in_this_method": false, "net_moment_μB_per_formula_unit": 0.98, "dimensions_of_bonding": 3, "is_polar": false, "nearest_neighbours_Å": {"In–S": 2.67, "Na–S": 2.8, "Ce–S": 2.81}, "neighbours": {"Na1": "6 S at 2.80 Å [NaS₆ octahedron, angles 83 to 97°]", "Na2": "6 S (4 at 2.93 and 2 at 2.95 Å) [NaS₆ octahedron, angles 83 to 97°]", "Ce": "6 S at 2.81 Å [CeS₆ octahedron, angles 87 to 93°]", "In": "6 S (2 at 2.67 and 4 at 2.68 Å) [InS₆ octahedron, angles 86 to 94°]", "S1": "3 In at 2.67 Å and 3 Na at 2.95 Å", "S2": "2 In at 2.68 Å, 3 Na (1 at 2.80 and 2 at 2.93 Å) and 1 Ce at 2.81 Å"}, "shortest_distances_of_other_pairs_Å": {"Na–Na": 3.9, "Ce–In": 3.9, "In–In": 3.9}, "lowest_mixture_of_other_formulas": [{"formula": "NaInS2", "space_group": "R-3m", "share_of_atoms": 0.75, "formation_energy_eV_per_atom": -1.107, "structure_is_from": "the Materials Project"}, {"formula": "NaCeS2", "space_group": "R-3m", "share_of_atoms": 0.25, "formation_energy_eV_per_atom": -2.094, "structure_is_from": "the Materials Project"}], "energy_above_that_mixture_meV_per_atom": 34}, "structure": {"cell": {"a": 7.793, "c": 20.055}, "sites": [["Na", "3a", 0, 0, 0], ["Na", "9e", 0.5, 0, 0], ["Ce", "3b", 0, 0, 0.5], ["In", "9d", 0.5, 0, 0.5], ["S", "6c", 0, 0, 0.2382], ["S", "18h", 0.1588, 0.8412, 0.0902]], "relaxed_in": "r²SCAN", "before_relaxation": {"source": "a calculated one from the Alexandria database", "space_group": "R-3m", "cell": {"a": 7.837, "c": 20.22}, "sites": [["Na", "3a", 0, 0, 0], ["Na", "9e", 0.5, 0, 0], ["Ce", "3b", 0, 0, 0.5], ["In", "9d", 0.5, 0, 0.5], ["S", "6c", 0, 0, 0.238], ["S", "18h", 0.1616, 0.8384, 0.0904]]}}, "notes_on_the_results": {"notes": ["Through its 6 S, Na1 shares edges with 6 Na and 6 In, and corners with 6 Ce. Through its 6 S, Na2 shares edges with 6 Na, 2 Ce and 4 In, and corners with 6 In. Through its 6 S, Ce shares edges with 6 Na and 6 In, and corners with 6 Na. Through its 6 S, In shares edges with 6 Na, 2 Ce and 4 In, and corners with 6 Na.", "The magnetic order is undecided, since the lowest states are too close to rank with confidence. The spins lie 7.8 Å or more apart and hardly couple, so they would be paramagnetic at all but the lowest temperatures.", "Its Fermi level lies about 0.1 eV above a gap of about 2.0 eV, with 1 electron between them for every 16 atoms."]}, "run_times": {"relaxation_and_ground_state": ["The learned potential PET-MAD, first guess at the structure, which DFT may not use (16 atoms): 19 s on 4 vCPUs (Intel Xeon).", "r²SCAN single point, 3 runs (16 atoms): from 12 s (5×5×5 k-mesh, light settings) to 17 s (4×4×4 k-mesh, spin-polarised, light settings) on 4 vCPUs (Intel Xeon), summing to 44 s.", "r²SCAN single point, 9 runs (spin-polarised): from 9 s (16 atoms, 4×4×4 k-mesh, light settings) to 2.2 min (32 atoms, 350 k-points) on 16 vCPUs, summing to 4.6 min.", "r²SCAN relaxation (16 atoms, 5×5×5 k-mesh, spin-polarised, 5 steps): 22 s on 16 vCPUs (Intel Xeon).", "r²SCAN single point with band energies, 2 runs (16 atoms, 700 k-points, spin-polarised): 30 s (bands at 14 k-points) and 68 s (bands at 90 k-points) on 16 vCPUs (Intel Xeon).", "Together these used 1.8 vCPU-hours."]}}